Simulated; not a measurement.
{"what": "The least recoil energy that knocks WCl₂ off a surface, as in sputtering and in the ion step of plasma atomic layer etching", "surface": "bare W(110), then modified (added Cl: 4 in the cell, or 4.7 per nm²)", "kick": "It's given to the group WCl₂, led by its W, with ligands that it shared with its neighbours, along the outward normal. All its atoms get the same velocity, whereas a real collision usually hits one. Of a recoil of the W alone, only 72% would be the motion of the group as a whole, so its threshold could be quite different.", "series": "Other records change the material, its ending, the modifier, its coverage, the kicked atoms or the angle.", "method": "Born–Oppenheimer molecular dynamics in plane-wave PAW DFT, with r²SCAN in VASP, a cutoff of 400 eV and no dipole correction. It has a shifted 2×2 mesh, Gaussian smearing of 0.2 eV, whose free energy it follows, and the PAW files Cl and W.", "search": "The kicked atoms are given one common velocity, and the rest start still, at 0 K. Velocity Verlet moves them on VASP's forces, with no thermostat and a time step that keeps each move under about 0.1 Å. As bonds stretch, the electrons are solved again from spin-polarised starts, and a lower state is taken. A trial near the threshold then goes back to about where that state became the lower. The energy that it still gains is added to the outward motion of the kicked atoms and their ligands. A trial ends once the leading atom has turned back, or has come clear, with whatever it carries, by 2.5 Å more than the covalent radii's sum and at least 4 Å, or by 0.8 Å less once it's over the whole slab and pulled by under 0.2 eV/Å. One that does neither in 1.6 ps or 700 steps, or that nears the slab's next image, counts as not leaving. One that is clear counts as leaving if it has energy to spare. That is its kinetic energy along the normal, less the binding that remains and the numerical drift of the total energy, of which a hot molecule, or one with atoms that weren't kicked, is charged only its rise's share. The binding comes from the slab and the fragment calculated apart, each neutral and as it stands. Kicks are tried until one that takes it off and one that doesn't lie within 6%. That assumes that a stronger kick never does less, which can fail where the atom runs into others or can take them with it. Where that seemed likely, a weaker kick was tried too.", "limits": "This is one site and one direction, and counts only the first flight. What leaves is taken to be neutral, and the electrons stay in their lowest state that was found. Their total spin is free to change, which a real flight may be too quick for, and would then cost more. There are no vibrations, which would spread the threshold, and no spin–orbit coupling, which would lower it for a heavy open-shell atom. It isn't the ion energy at which sputtering begins, since an ion passes on only part of its energy, and that has to be turned outwards.", "check_against_measurements": "Three thresholds in r²SCAN were checked against electron-beam damage. A threshold's largest part is the energy to free an atom, which was checked by 24 elements' cohesive energies, without zero-point or spin–orbit terms. In r²SCAN those are a mean of 0.36 eV (6%) off, and the differences between elements 0.51 eV (25%), of which 94% have the right sign. The three thresholds meet the marks that were set beforehand, but those differences miss theirs, of 20%, so a comparison between elemental solids is rough. W's own cohesive energy is 8.06 eV, 9.4% under the measured one (Kittel, 2005). Its bonds to other elements weren't checked.", "slab": "W₆₀Cl₄, over 85 Å². The slab was cut from the bulk crystal, with 5 atomic layers. The lowest 2 are held at the bulk's places. The modified layer is the lowest, in r²SCAN+rVV10 in our DFT code, of those that learned potentials proposed after 8,152 trial structures. A plasma leaves a layer that is less ordered, and often thicker. Its lattice is r²SCAN+rVV10's, from our DFT code. Its free atoms were relaxed in r²SCAN in VASP, to a largest force of 0.04 eV/Å.", "threshold_in_r²SCAN": {"eV": 11.7, "between_eV": [11.39, 12.02], "found": "as the middle of those two kicks, to within 2.7%", "the_W_leaves_just_above_it_as": "WCl₂", "ratio_to_the_frozen_removal_energy": 0.96}, "the_kicked_atoms": {"about": "In r²SCAN, before the kick. Bonds are judged by distance, up to 1.25 times the covalent radii's sum, but none is counted between a compound's cations, and only one for an H on a non-metal. Bader's charges scatter by about 0.1 e between like atoms.", "kicked_mass_Da": 254.7, "depth_of_the_W_under_the_highest_atom_Å": 1.83, "bonds_to_the_rest_Å": {"W–W": [2.66, 2.68, 2.75, 2.77, 2.88, 2.9, 3.11, 3.14, 3.15, 3.22], "Cl–W": [2.49, 2.49, 2.55, 2.56]}, "bonds_within_the_group_Å": {"W–Cl": [2.61, 2.62]}, "Bader_charges_e": {"the_kicked_W": 0.23, "the_whole_group": -0.95, "mean_of_the_atoms_that_hold_it": {"W": 0.11}}}, "frozen_removal_energy": {"about": "The energy to take the kicked atoms far away with every atom frozen, theirs and the slab's, as single points on the r²SCAN structure. The slab and the free atoms are each neutral, and each the lowest that a few starting spins led to. The other methods start from r²SCAN's electronic states, and only rVV10 has long-range dispersion. Nothing relaxes, so it's more than a desorption energy.", "eV": {"r²SCAN": 12.25, "r²SCAN+rVV10": 12.98, "PBEsol": 13.46, "RPBE": 10.54}, "the_methods": "agree that it costs energy", "spread_eV": 2.92, "spread_%_of_r²SCAN's": 23.8, "moments_in_r²SCAN_μB": {"free WCl₂": 4, "the slab that is left": 0.0}}, "trials_in_r²SCAN": [{"kick_eV": 11.39, "outcome": "the W turned back", "after_fs": 584, "steps_calculated": 139, "highest_rise_of_the_group's_centre_Å": 3.73, "gained_by_changes_of_spin_state_eV": 0.04, "drift_of_the_total_energy_%_of_the_kick": -0.1}, {"kick_eV": 12.02, "outcome": "WCl₂ leaves", "after_fs": 326, "steps_calculated": 94, "highest_rise_of_the_group's_centre_Å": 4.23, "kinetic_energy_along_the_normal_eV": 0.37, "binding_that_remains_eV": 0.17, "spare_eV": 0.22, "drift_of_the_total_energy_%_of_the_kick": -0.2}, {"kick_eV": 17.45, "outcome": "WCl₂ leaves", "after_fs": 179, "steps_calculated": 60, "highest_rise_of_the_group's_centre_Å": 4.66, "kinetic_energy_along_the_normal_eV": 5.8, "binding_that_remains_eV": 0.11, "spare_eV": 5.72, "gained_by_changes_of_spin_state_eV": 0.05, "drift_of_the_total_energy_%_of_the_kick": -0.2}], "tests_of_the_method": {"The frozen removal energy in r²SCAN on a shifted 4×4 mesh": {"eV": 12.3, "difference_eV": 0.05, "difference_%": 0.4}}, "structure": {"about": "In Å, with atoms counted from 0.", "cell": [[10.485, 0.0, 0.0], [-3.813, 8.088, 0.0], [0.0, 0.0, 24.8]], "symbols": ["W", "W", "W", "W", "W", "W", "W", "W", "W", "W", "W", "W", "W", "W", "W", "W", "W", "W", "W", "W", "W", "W", "W", "W", "W", "W", "W", "W", "W", "W", "W", "W", "W", "W", "W", "W", "W", "W", "W", "W", "W", "W", "W", "W", "W", "W", "W", "W", "W", "W", "W", "W", "W", "W", "W", "W", "W", "W", "W", "W", "Cl", "Cl", "Cl", "Cl"], "positions": [[-0.477, 4.718, 2.0], [0.0, 7.414, 2.0], [1.43, 0.674, 2.0], [1.906, 3.37, 2.0], [2.383, 6.066, 2.0], [4.289, 2.022, 2.0], [4.766, 4.718, 2.0], [5.242, 7.414, 2.0], [6.672, 0.674, 2.0], [7.149, 3.37, 2.0], [-2.86, 6.066, 2.0], [-0.953, 2.022, 2.0], [0.953, 5.392, 4.235], [5.242, 0.0, 4.235], [2.86, 1.348, 4.235], [3.336, 4.044, 4.235], [3.813, 6.74, 4.235], [5.719, 2.696, 4.235], [6.196, 5.392, 4.235], [0.0, 0.0, 4.235], [8.102, 1.348, 4.235], [-1.906, 4.044, 4.235], [-1.43, 6.74, 4.235], [0.477, 2.696, 4.235], [2.385, 6.063, 6.466], [6.67, 0.678, 6.471], [4.29, 2.022, 6.467], [4.768, 4.718, 6.469], [5.239, 7.416, 6.47], [7.149, 3.368, 6.471], [-2.86, 6.065, 6.47], [1.429, 0.67, 6.467], [-0.954, 2.026, 6.468], [-0.479, 4.717, 6.467], [0.0, 7.411, 6.471], [1.909, 3.367, 6.47], [3.813, 6.738, 8.7], [8.093, 1.369, 8.721], [5.71, 2.702, 8.714], [6.205, 5.38, 8.693], [-0.003, -0.002, 8.7], [-1.908, 4.053, 8.712], [-1.42, 6.741, 8.706], [2.844, 1.338, 8.694], [0.474, 2.683, 8.695], [0.967, 5.395, 8.694], [5.259, -0.006, 8.693], [3.337, 4.041, 8.704], [5.226, 7.451, 10.833], [-0.908, 1.964, 10.866], [7.095, 3.452, 10.967], [-2.898, 6.087, 10.856], [1.422, 0.761, 10.882], [-0.493, 4.677, 10.827], [0.004, 7.324, 10.866], [4.313, 2.0, 10.813], [1.982, 3.324, 10.861], [2.315, 6.117, 10.881], [6.696, 0.604, 10.861], [4.786, 4.778, 10.874], [8.976, 3.422, 12.796], [3.002, 4.693, 12.79], [5.947, 1.984, 12.79], [-1.716, 7.411, 12.785]], "held_atoms": [0, 1, 2, 3, 4, 5, 6, 7, 8, 9, 10, 11, 12, 13, 14, 15, 16, 17, 18, 19, 20, 21, 22, 23], "kicked_atoms": [50, 62, 60], "direction_of_the_kick": [0, 0, 1], "moves_of_over_0.2_Å_by_the_end_of_the_trial_at_12.02_eV": {"W 50": [0.24, -0.67, 4.64], "W 54": [-0.06, 0.02, 0.19], "Cl 60": [-0.23, 1.11, 2.99], "Cl 62": [-0.77, 1.0, 3.33], "Cl 63": [-0.03, -0.07, 0.19]}}, "run_times": ["r²SCAN relaxation in VASP (64 atoms): 998 s on 32 vCPUs (Intel Xeon).", "single point in VASP (r²SCAN), 6 runs (61 to 64 atoms): 231 to 917 s each on 32 vCPUs (AMD EPYC, Intel Xeon).", "single points of a free atom or molecule in VASP, in several spin states (r²SCAN), 3 runs (3 atoms): 277 to 341 s each on 16 vCPUs (AMD EPYC, Intel Xeon).", "a leg of a r²SCAN trajectory in VASP, 13 runs (64 atoms): 1,651 to 9,659 s each on 32 vCPUs (AMD EPYC, Intel Xeon).", "single points in VASP (r²SCAN, r²SCAN+rVV10, PBEsol, RPBE), 2 runs (61 to 64 atoms): 382 to 415 s each on 32 vCPUs (AMD EPYC).", "single points of a free atom or molecule in VASP, in several spin states (r²SCAN, r²SCAN+rVV10, PBEsol, RPBE) (3 atoms): 360 s on 16 vCPUs (AMD EPYC).", "r²SCAN single point in VASP, with Bader's charges by critic2 (64 atoms): 367 s on 32 vCPUs (Intel Xeon)."]}